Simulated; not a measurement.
{"formula": "C12H20MnN6O8S2", "space_group": "C2/m", "property": "magnetocrystalline anisotropy and orbital moments", "method": {"name": "r²SCAN with spin–orbit coupling, in the projected form, by second variation", "program": "dft", "known_error": "On insulators with first-row d³ or high-spin d⁵ ions in our tests, it missed the measured anisotropy by up to 0.35 meV per magnetic atom. On eight of those in the DFT code, second variation missed by up to 0.13 meV, which was half of that crystal's measured value, and gave the wrong sign for one with a tiny anisotropy. r²SCAN has no unique form for spins that can tilt. On 60 random magnets with small cells, in the DFT code but with older PAW data and coarser k-meshes, the spin–orbit part in its multicollinear form, which we trust less, differed from the projected form's by a median of 21%, and had the other sign for 6. In the projected form, second variation came within 10% of self-consistent runs for 56 of the 58 of those that had both."}, "notes": ["These values belong to the calculated collinear order, which may well not be the real one, and another order would have others.", "The anisotropy is for 0 K, and includes the dipolar energy.", "The remaining notes are on the crystal's structure and ground state.", "Without a U, the gap in r²SCAN+rVV10 of a compound with moments on an open d shell can be several times too narrow.", "r²SCAN+rVV10 can choose the wrong magnetic order, or give one to a crystal that really has none."], "caution": "Some of these results are doubtful; see the notes after them.", "values": {"anisotropy_constant_MJ_per_m3": 0.0007, "anisotropy_energy_meV_per_magnetic_atom": 0.0023, "easy_axis": "[1 0 −0.44]", "hard_axis": "[0.36 0 1]", "direction_is_clear_of_the_known_error": false, "spin_magnetisation_T": 0.11}, "structure": {"cell": {"a": 16.832, "b": 6.565, "c": 10.025, "beta": 113.36}, "sites": [["Mn", "2a", 0, 0, 0], ["C", "4i", 0.1021, 0, 0.4626], ["C", "4i", 0.1841, 0, 0.5924], ["C", "4i", 0.2105, 0, 0.188], ["C", "4i", 0.2519, 0, 0.8477], ["C", "4i", 0.2648, 0, 0.5882], ["C", "4i", 0.3317, 0, 0.842], ["O", "4i", 0.1037, 0, 0.7309], ["O", "4i", 0.4129, 0, 0.702], ["O", "8j", 0.0333, 0.2398, 0.8776], ["N", "4i", 0.1343, 0, 0.1448], ["N", "4i", 0.1788, 0, 0.7249], ["N", "4i", 0.3379, 0, 0.7115], ["H", "4i", 0.1142, 0, 0.3637], ["H", "4i", 0.244, 0, 0.9495], ["H", "4i", 0.275, 0, 0.4879], ["H", "4i", 0.3909, 0, 0.9388], ["H", "8j", 0.0129, 0.3249, 0.1911], ["H", "8j", 0.0664, 0.185, 0.8247], ["H", "8j", 0.0637, 0.1335, 0.4642], ["S", "4i", 0.3152, 0, 0.2479]], "relaxed_in": "r²SCAN+rVV10", "starting_structure": "a measured one from the Crystallography Open Database"}, "ground_state": {"method": "r²SCAN+rVV10", "program": "dft", "energy_above_hull_meV_per_atom": 324, "magnetic_order": "ferromagnetic", "kind_of_order_is_decided_in_this_method": false}, "notes_on_the_results": {"notes": ["Spin–orbit coupling is added to the collinear state by second variation. In r²SCAN the spin moments within atomic spheres are Mn 4.22 μB. Without spin–orbit coupling, and on a rough k-mesh, the gap is about 1.1 eV.", "The easiest direction comes out as [1 0 −0.44]. Spins along b cost 0.0023 meV per magnetic atom more, and along [0.36 0 1], the hardest, 0.0185. The barrier between the first two is K = 0.0007 MJ/m³. K is less than semilocal functionals usually miss by in an insulator, so which direction is easier isn't settled.", "In meV per magnetic atom, the energy along b less that along [1 0 −0.44] is made of +0.0096 from spin–orbit coupling in second variation and −0.0072 from the dipolar fields between the atoms (without a sample's shape). Half the change in each element's spin–orbit energy is Mn +0.0008, C +0.0011, O +0.0040, N −0.0003, H +0.0000, S +0.0040. That splits what two elements cause together equally between them, and would add up to the first part if second order were exact.", "Orbital moments projected on orthogonalised (Löwdin) atomic orbitals are all under 0.002 μB.", "The anisotropy field 2|K|/M would be 0.0162 T and the hardness 0.27, but no field, magnetic hardness or energy product is given as a value, since K's sign isn't settled.", "The dipolar part is summed over the spin density of the run without spin–orbit coupling. It leaves out each atom's field on itself, taking an atom to be all the points that lie nearest to it. With touching spheres as the atoms, it would be −0.0094 meV per magnetic atom, in place of −0.0072.", "In its projected form, r²SCAN sees the spin density only along the direction that is being tested, so a tilt of the spins away from that direction has no exchange field.", "The finest k-mesh has 240 points, with a smearing of 0.05 eV. The directions are compared by their free energies at that smearing. The PAW data and the cutoff, of 594 eV, are the defaults of the DFT code.", "The remaining notes are on the crystal's structure and ground state.", "Its volume ends 7% smaller than in the measured structure from which it began. The calculation leaves out thermal and zero-point expansion.", "The magnetic order is undecided, since the lowest states are too close to rank with confidence."]}, "run_times": {"this_property": ["r²SCAN single point (49 atoms, 30 k-points, spin-polarised): 46 s on 4 vCPUs (Intel Xeon).", "NumPy and SciPy, dipolar sum over the spin density: 80 s on 4 vCPUs (Intel Xeon).", "r²SCAN single point with force-theorem magnetic anisotropy, continued from the converged state, 2 runs (49 atoms, 30 k-points, spin-polarised): 2.1 min and 5.2 min (240-point k-mesh for the non-self-consistent bands) on 4 vCPUs (Intel Xeon).", "Together these used 38 vCPU-minutes."]}}